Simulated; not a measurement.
{"formula": "Ti2Ni2Zn", "space_group": "P4/mbm", "property": "orbital make-up of the electronic states", "method": {"name": "r²SCAN, with Löwdin's projections of the states", "program": "our DFT code", "known_error": "In our tests on 61 crystals, our DFT code and VASP agreed within 0.05 eV on a centre and 1 point on a share nine times in ten, but another choice of orbitals often changes a share by 10 to 60% of itself, and typically moves a centre by 0.1 eV, or by 0.3 for an early metal's d and 0.7 for a metal's p."}, "notes": ["Our DFT code projects the states on free atoms' orbitals, made orthogonal by Löwdin's method, and our own script averages over energy, so counts and shares are approximate.", "A shell's centre is the mean energy of the middle 80% of its filled states, over all its element's atoms, and its marks are the means around their 10% and 90% points. Its count includes its share of the bonds, so a formally empty shell has one too.", "In our tests against measurement (in arXiv:1505.05245 and arXiv:2007.11150), r²SCAN put the d states of Zn and Cd 1.6 to 3.2 eV too high.", "Energies are from the Fermi level, and states are counted down to −12 eV, or −17 for Ti 3d and Zn 3d. A shell may have gaps between its marks, so its centre is a mean and needn't be a level. Weight in a distant band can pull a mark far out, and the centre too.", "Densities of states are of both spins, and are converged to about 5%, except beside narrow peaks and in dips. Those at the Fermi level are averaged over about 0.1 eV, so beside a steep edge they take in its tail.", "The rest of the states lies in shells that aren't named, such as most elements' outer s, or in no orbital, as between the atoms. Most metals' empty p shells aren't projected on, so their neighbours' counts and shares take in part of that weight."], "structure": {"cell": {"a": 6.793, "c": 2.946}, "sites": [["Ti", "4g", 0.1701, 0.6701, 0], ["Ni", "4h", 0.3723, 0.8723, 0.5], ["Zn", "2b", 0, 0, 0.5]], "relaxed_in": "r²SCAN", "starting_structure": "a calculated one from the Alexandria database"}, "values": {"filled_shells": {"Ti 3d": {"electrons_per_atom": 3.1, "centre_eV": -2.06, "lower_mark_eV": -4.3, "upper_mark_eV": -0.2}, "Ni 3d": {"electrons_per_atom": 8.8, "centre_eV": -2.54, "lower_mark_eV": -3.7, "upper_mark_eV": -1.4}, "Zn 3d": {"electrons_per_atom": 9.9, "centre_eV": -7.11, "lower_mark_eV": -7.3, "upper_mark_eV": -6.9}}, "states_at_the_fermi_level_per_eV_per_atom": 0.61, "mean_states_per_eV_per_atom_in_ranges_from_the_fermi_level": {"−1.5 to 0 eV": 0.75, "−0.3 to 0 eV": 0.84, "0 to 0.3 eV": 0.48, "0 to 1.5 eV": 0.74}, "shares_at_the_fermi_level_percent": {"Ti 3d": 61, "Ni 3d": 18, "Zn 3d": 1, "the rest": 20}, "states_at_the_fermi_level_per_eV_per_atom_of_its_element": {"Ti 3d": 0.94, "Ni 3d": 0.27, "Zn 3d": 0.017}}, "ground_state": {"method": "r²SCAN", "program": "our DFT code", "energy_above_hull_meV_per_atom": 5, "magnetic_order": "none"}, "notes_on_the_results": {"notes": ["Within 1.5 eV of the Fermi level the density of states, per eV and atom and averaged over about 0.1 eV, is highest (1.15) at +0.90 eV. Within 1.5 eV of the Fermi level it is lowest (0.46) at +0.20 eV."]}, "run_times": {"this_property": ["Our DFT code, r²SCAN single point with density of states (10 atoms, 432 k-points, 2,200-point k-mesh for the density of states): 27 s on 16 vCPUs (AMD EPYC)."]}}